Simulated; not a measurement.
{"formula": "CuVO3", "space_group": "R-3", "property": "self-trapping of a carrier as a small polaron", "of": {"carrier": "hole"}, "method": {"name": "r²SCAN supercell at one k-point, searched from several distortions in PBEsol, with the carrier's self-interaction avoided by taking its energy from an orbital of the distorted, neutral cell and its forces from a run with a twentieth of it", "program": "VASP 6.6.1, with our DFT code for the permittivities", "known_error": "In 34 cases in oxides and halides, of which only three were free holes, it agreed with measurement on whether a carrier traps itself."}, "notes": ["A starting distortion around a single atom was calculated for Cu and O, and for no other element.", "The remaining notes are on the crystal's structure and ground state.", "r²SCAN puts Cu's and Ag's filled d levels too high, so such a compound's gap is typically 0.8 to 1.5 eV too narrow, and can close."], "values": {"trapping_energy_eV": 0.0}, "structure": {"cell": {"a": 4.929, "c": 14.059}, "sites": [["Cu", "6c", 0, 0, 0.1415], ["V", "6c", 0, 0, 0.3552], ["O", "18f", 0.0078, 0.37, 0.9237]], "relaxed_in": "r²SCAN", "starting_structure": "a calculated one from the Materials Project"}, "ground_state": {"method": "r²SCAN", "program": "our DFT code", "energy_above_hull_meV_per_atom": 0, "magnetic_order": "none"}, "notes_on_the_results": {"notes": ["The supercell has 80 atoms, and its images lie 9.9 Å apart. In that cell, at one mean-value k-point, away from Γ, VASP relaxed five starting distortions with PBEsol, in which none bound the hole, and then the likeliest of them with r²SCAN. In r²SCAN, at that k-point, the undistorted cell's highest filled orbital is 76% on Cu and 21% on O, counting only what lies within spheres about the atoms.", "No self-trapped hole was found. From the likeliest starting structure it spread too far to count as localised in both functionals, even when the forces that it exerts on the atoms were artificially increased. So the trapping energy is given as 0. A large polaron, wider than the cell, isn't ruled out."]}, "run_times": {"this_property": ["Our DFT code, r²SCAN single point (10 atoms, 98 k-points): 5 s on 4 vCPUs (AMD EPYC).", "Our DFT code, r²SCAN DFPT Γ-point phonons, permittivity and Born charges with their ground state (10 atoms, 432 k-points, further k-points of its own for the field's response): 3.4 min on 4 vCPUs (Intel Xeon Platinum 8259CL)."]}}